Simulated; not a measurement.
{"formula": "Cu2V2O7", "space_group": "P-1", "property": "magnetic ground state among collinear orders", "method": {"name": "r²SCAN", "program": "dft", "known_error": "On insulators without a U in our tests, it told rightly whether a magnet has a net moment or is an antiferromagnet in 124 of 135, missed measured ordered moments by 0.4 μB on average, and gave an order to 9 of 22 that really have none."}, "notes": ["The moments are spins alone, and a site's is that within a sphere whose radius is about 0.4 of its atom's shortest bond.", "A label such as Cu1 counts that element's sites, in the structure's order.", "A real form can lie above another if it is made at high pressure or temperature. DFT can also misrank two forms, as r²SCAN puts rutile above anatase, and hcp Co above bcc."], "caution": "Some of these results are doubtful; see the notes after them.", "structure": {"cell": {"a": 5.049, "b": 5.82, "c": 9.4, "alpha": 99.45, "beta": 97.52, "gamma": 97.27}, "sites": [["Cu", "2i", 0.2181, 0.3506, 0.4956], ["Cu", "2i", 0.2319, 0.3517, 0.9882], ["V", "2i", 0.2118, 0.7631, 0.802], ["V", "2i", 0.3345, 0.8316, 0.2818], ["O", "2i", 0.0558, 0.1891, 0.1187], ["O", "2i", 0.0846, 0.6787, 0.1498], ["O", "2i", 0.1142, 0.6201, 0.6221], ["O", "2i", 0.2287, 0.0444, 0.3914], ["O", "2i", 0.3991, 0.0435, 0.8086], ["O", "2i", 0.4102, 0.5989, 0.8964], ["O", "2i", 0.4533, 0.6351, 0.38]], "relaxed_in": "r²SCAN", "starting_structure": "a measured one from the Crystallography Open Database"}, "values": {"magnetic_order": "antiferromagnetic", "kind_of_order_is_decided_in_this_method": true, "net_moment_μB_per_formula_unit": 0.0, "site_moments_μB": {"Cu1": [0.66, -0.66], "Cu2": [0.65, -0.65], "O1": [0.05, -0.05], "O2": [0.06, -0.06], "O4": [0.04, -0.04], "O7": [0.05, -0.05]}, "list_of_orders": [{"order": "the ground state's order (spins opposed in all of the Cu1–Cu1 pairs at 2.96 Å, all of the Cu2–Cu2 pairs at 2.97 Å, all of the Cu1–Cu1 pairs at 4.41 Å and none of the Cu1–Cu2 pairs at 4.61 Å)", "energy_meV_per_magnetic_atom": -8.4}, {"order": "spins opposed in all of the Cu1–Cu1 pairs at 2.96 Å, all of the Cu2–Cu2 pairs at 2.97 Å, none of the Cu1–Cu1 pairs at 4.41 Å and none of the Cu1–Cu2 pairs at 4.61 Å", "energy_meV_per_magnetic_atom": -8.0}, {"order": "spins opposed in all of the Cu1–Cu1 pairs at 2.96 Å, none of the Cu2–Cu2 pairs at 2.97 Å, none of the Cu1–Cu1 pairs at 4.41 Å and none of the Cu1–Cu2 pairs at 4.61 Å", "energy_meV_per_magnetic_atom": -7.8}, {"order": "parallel spins", "energy_meV_per_magnetic_atom": 0}]}, "ground_state": {"method": "r²SCAN", "program": "dft", "energy_above_hull_meV_per_atom": 6}, "notes_on_the_results": {"notes": ["By their coarse meshes of k-points, the list's energies can be several meV off.", "The crystal lies 6 meV per atom above another structure of this formula, a measured one (COD 9009357) in space group C2/c.", "Spins are opposed in all of the Cu1–Cu1 pairs at 2.97 Å and in all of the Cu2–Cu2 pairs at 2.98 Å. The spins form alternating (100) layers, 2.2 to 2.7 Å apart.", "This is the lowest state found from 35 collinear starts. The list's distances and energies, per Cu, are from rougher runs with fewer k-points, on the structure relaxed from parallel spins. With the two compared states relaxed and with the full k-points, this state lies 9.5 meV per Cu below parallel spins. The list leaves out further states, from −7.1 up.", "Without a U, the gap in r²SCAN of a compound with moments on an open d shell can be several times too narrow."]}}